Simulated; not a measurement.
{"formula": "Pb2MnSnBr8", "space_group": "P2/m", "property": "magnetic ground state among collinear orders", "method": {"name": "r²SCAN+U+rVV10 (U = 1.7 eV on Mn)", "program": "dft", "known_error": "On oxides and halides with a U in our tests, it told rightly whether a magnet has a net moment or is an antiferromagnet in 158 of 184, missed measured ordered moments by 0.3 μB on average, and gave an order to 10 of 11 that really have none. Its competing phases and elements may have used any of our builds. Put on one zero, their energies agreed within 0.13 meV per atom in nine of ten, but about one magnetic run in fifty ended in another state."}, "notes": ["The moments are spins alone, and a site's is that within a sphere whose radius is about 0.4 of its atom's shortest bond.", "The values with spin–orbit coupling rest on a further run, with no atom moved and the spins started along c. All the others leave it out.", "In our tests on five chlorides and bromides, the gap in r²SCAN with a U was up to 1.5 eV too narrow.", "With spin–orbit coupling a gap in r²SCAN+U+rVV10 is usually too narrow, so it needn't be nearer the real one than the gap without."], "caution": "Some of these results are doubtful; see the notes after them.", "values": {"magnetic_order": "antiferromagnetic", "kind_of_order_is_decided_in_this_method": true, "net_moment_μB_per_formula_unit": 0.0, "site_moments_μB": {"Mn": [4.57, -4.57]}, "with_spin_orbit": {"sizes_of_spin_moments_μB": {"Mn": 4.56}}, "without_it_on_the_same_k_points": {"sizes_of_spin_moments_μB": {"Mn": 4.57}}, "list_of_orders": [{"order": "the ground state's order (spins opposed in all of the Mn–Mn pairs at 6.59 Å, none at 6.98 Å and all at 8.62 Å)", "energy_meV_per_magnetic_atom": -1.3}, {"order": "spins opposed in none of the Mn–Mn pairs at 6.59 Å, all at 6.98 Å and all at 8.62 Å", "energy_meV_per_magnetic_atom": -1.2}, {"order": "spins opposed in all of the Mn–Mn pairs at 6.59 Å, none at 6.98 Å and none at 8.62 Å", "energy_meV_per_magnetic_atom": -1.1}, {"order": "spins opposed in all of the Mn–Mn pairs at 6.59 Å, all at 6.98 Å and all at 8.62 Å", "energy_meV_per_magnetic_atom": -0.9}, {"order": "parallel spins", "energy_meV_per_magnetic_atom": 0}]}, "structure": {"cell": {"a": 6.593, "b": 8.618, "c": 6.978, "beta": 90.33}, "sites": [["Pb", "2i", 0, 0.2392, 0], ["Mn", "1g", 0.5, 0, 0.5], ["Sn", "1h", 0.5, 0.5, 0.5], ["Br", "2m", 0.2775, 0, 0.8265], ["Br", "2n", 0.2549, 0.5, 0.8504], ["Br", "4o", 0.2614, 0.2284, 0.3592]], "relaxed_in": "r²SCAN+U+rVV10 (U = 1.7 eV on Mn)", "starting_structure": "a calculated one from the Alexandria database"}, "ground_state": {"method": "r²SCAN+U+rVV10", "program": "dft", "energy_above_hull_meV_per_atom": 56}, "notes_on_the_results": {"notes": ["By their coarse meshes of k-points, the list's energies can be several meV off.", "Spins are opposed in all of the Mn–Mn pairs at 6.59 Å and in none at 6.98 Å. The spins form alternating (110) layers, 5.2 Å apart. With its spins parallel, the net moment is 5.00 μB per formula unit, which counts the spin outside the spheres too.", "This is the lowest state found from eight collinear starts. The list's distances and energies, per Mn, are from rougher runs with fewer k-points, on the structure relaxed from parallel spins. With the full k-points, and relaxed only where that promised a gain, this state lies 1.3 meV per Mn below parallel spins. Relaxing this order promised next to no gain, so its structure is the one to which the parallel start relaxed. The list leaves out further states, from −0.9 up."]}}